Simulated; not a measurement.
{"formula": "Y2RhIrGa", "space_group": "Imm2", "property": "optical response and colour of a metal", "method": {"name": "r²SCAN", "program": "dft", "known_error": "In our tests on 21 metals, its reflectance near 633 nm missed the measured one by 4 percentage points in the median, but by 19 to 28 in copper, TiN and AuAl₂, and in an earlier test by 38 in VN."}, "notes": ["The spectrum is that of independent particles, without local fields or spin–orbit coupling. The free electrons' damping isn't calculated, but taken as 0.1 eV. The transitions between bands are smeared by 0.1 eV, and their lifetimes, which would smooth peaks and dips, are left out.", "A reflectance is a flat surface's at normal incidence, and the colour is that of its mirror reflection in daylight. They and ε are means over polarisations. The film is free-standing and has that mean ε, and the sunlight is AM1.5G. The sphere is far smaller than the wavelength, and a value for a range is a mean over photon energy. The dip is the lowest clear local minimum from 390 to 750 nm, and its place is only rough.", "The lowest plasmon is taken as the first energy at which ε₁ rises through zero with an ε₂ under 2, or under 5 if that zero is sharp. The strongest peak of energy loss can lie far higher. Over 8 eV ε₁ often grazes zero, so the plasmon can be many eV wide, and another zero could have counted. Its energy hasn't been tested against measurement."], "structure": {"cell": {"a": 4.121, "b": 8.359, "c": 5.814}, "sites": [["Y", "4d", 0, 0.3006, 0], ["Rh", "2a", 0, 0, 0.2542], ["Ir", "2a", 0, 0, 0.7362], ["Ga", "2b", 0, 0.5, 0.496]], "relaxed_in": "r²SCAN", "starting_structure": "a calculated one from the Open Quantum Materials Database"}, "values": {"unscreened_plasma_energy_of_free_electrons_eV": 3.6, "least_unscreened_plasma_energy_over_polarisations_eV": 2.47, "polarisation_of_plasmon_and_onset": "along a", "lowest_plasmon_eV": 12.72, "interband_onset_eV": null, "reflectance_percent": {"450 nm": 45, "550 nm": 42, "633 nm": 50, "650 nm": 51}, "permittivity_at_633_nm": {"ε1": 0.83, "ε2": 12}, "dip_in_reflectance": {"wavelength_nm": 520, "reflectance_percent": 41}, "interband_ε2": {"0.5 eV": 66, "0.75 eV": 44, "1 eV": 27, "1.25 eV": 19, "1.5 eV": 19, "2 eV": 12, "3 eV": 17, "5 eV": 7.3}, "colour_CIELAB": {"L*": 72, "a*": 6, "b*": -1, "C*": 7}, "sunlight_absorbed_by_an_opaque_piece_percent": 45, "daylight_through_a_10_nm_film_percent": 35, "width_of_hyperbolic_range_eV": 0.0, "absorption_of_a_small_sphere_in_water_um2_per_um3": {"400 to 700 nm": 15, "700 to 1350 nm": 5.9}, "mean_interband_ε2_from_800_to_2500_nm": 32}, "ground_state": {"method": "r²SCAN", "program": "dft", "energy_above_hull_meV_per_atom": 0, "magnetic_order": "none"}, "notes_on_the_results": {"notes": ["The free electrons' plasma energy is 3.60 eV (4.9 along a, 2.9 along b and 2.5 along c). The plasmon is given for light polarised along a, where the crystal conducts best. That polarisation's ε₁ first rises through zero at 2.38 eV, but with an ε₂ of 8.3 that is too damped to count as a plasmon. The lowest zero that is sharp, or has little loss, is the plasmon at 12.72 eV.", "Up to 8 eV, the mean ε₂ of the transitions between bands has local peaks of 17 at 3.0 eV and 8.2 at 5.2 eV. For light polarised along a, the ε₂ of the transitions between bands is already over 1 at 0.3 eV, the lowest energy that is looked at, so no onset is given. A clear window, in which it stays under 1 just above the plasmon, is looked for only where the plasmon lies under 5 eV.", "At 633 nm, by axis, ε is −7.9 + 10i along a, 1.7 + 11i along b and 8.7 + 16i along c. Depending on the polarisation, it reflects 63% along a, 41% along b and 45% along c, a contrast of 22 points.", "Between 0.5 and 5 eV, a small sphere of it in water absorbs with its most prominent peak at 4.66 eV, where its cross-section for each volume is 68 μm² per μm³ and ε is −2.2 + 6.1i for the polarisation that absorbs most. The sphere's plasmon needs ε₁ near −3.5 and a small ε₂.", "From 0.52 eV to 2.37 eV, ε₁ is negative for one polarisation and positive for another, and that is the widest of several such stretches. But to count as hyperbolic it has to be larger in size than ε₂ in both, and no such range is 0.05 eV wide. Within that stretch it comes nearest at 1.28 eV, where ε is −24 + 25i along a, −1.3 + 16i along b and 14 + 18i along c."]}, "run_times": {"this_property": ["r²SCAN single point with independent-particle optics (5 atoms, 576 k-points, 288-point k-mesh for the optics, 86 bands, k·p interpolation between the k-points): 74 s on 4 vCPUs (AMD EPYC)."]}}